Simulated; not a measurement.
{"formula": "YNb4S8", "space_group": "P6_3/mmc", "property": "relaxed structure and formation energy", "method": {"name": "r²SCAN", "program": "dft", "known_error": "On compounds other than oxides and halides in our tests, it missed measured formation enthalpies by 0.06 eV per atom and volumes by 1.6% on average. Its competing phases and elements may have used any of our builds. Put on one zero, their energies agreed within 0.13 meV per atom in nine of ten, but about one magnetic run in fifty ended in another state."}, "notes": ["A learned potential took the relaxation's first steps, and DFT finished it. No distortion of lower symmetry was looked for, except any that an order of spins or orbitals brings, so the crystal may be unstable against one.", "The hull is built from a list of measured and predicted phases of these elements, in the same method. Most of those were relaxed by a learned potential and then loosely by DFT, which in a few left the potential's cell as it was.", "In our tests the cohesive energies of 22 transition metals missed by 0.4 eV per atom on average, and a compound carries its elements' errors in proportion.", "The states at the Fermi level are averaged over about 0.1 eV.", "A label such as Nb1 counts that element's sites, in the structure's order.", "Our list of phases has no other structure of this formula, so none was compared."], "caution": "Some of these results are doubtful; see the notes after them.", "structure": {"cell": {"a": 6.727, "c": 13.725}, "sites": [["Y", "2a", 0, 0, 0], ["Nb", "2b", 0, 0, 0.25], ["Nb", "6h", 0.494, 0.988, 0.25], ["S", "4f", "1/3", "2/3", 0.1344], ["S", "12k", 0.1685, 0.337, 0.6369]], "relaxed_in": "r²SCAN", "before_relaxation": {"source": "a guess, made by putting other elements into another crystal's structure, and relaxing or resizing it with learned potentials", "space_group": "P6_3/mmc", "cell": {"a": 6.73, "c": 13.768}, "sites": [["Y", "2a", 0, 0, 0], ["Nb", "2b", 0, 0, 0.25], ["Nb", "6h", 0.493, 0.986, 0.25], ["S", "4f", "1/3", "2/3", 0.134], ["S", "12k", 0.1682, 0.3364, 0.6376]]}}, "values": {"formation_energy_eV_per_atom": -1.556, "energy_above_hull_meV_per_atom": 0, "cohesive_energy_eV_per_atom": 5.67, "band_gap_eV": 0.0, "states_at_fermi_level_per_eV_per_atom": 0.31, "unenhanced_sommerfeld_coefficient_mJ_per_K2_per_mol_of_atoms": 0.72, "density_g_per_cm3": 4.43, "volume_Å3_per_atom": 20.69, "magnetic_order": "ferromagnetic", "kind_of_order_is_decided_in_this_method": false, "net_moment_μB_per_formula_unit": 0.48, "dimensions_of_bonding": 3, "is_polar": false, "nearest_neighbours_Å": {"Nb–S": 2.45, "Y–S": 2.72}, "neighbours": {"Y": "6 S at 2.72 Å [YS₆ octahedron, angles 77 to 103°]", "Nb1": "6 S at 2.50 Å and 6 Nb at 3.36 Å [NbS₆ trigonal prism]", "Nb2": "6 S (2 at 2.45 and 4 at 2.51 Å) and 6 Nb (2 at 3.24, 2 at 3.36 and 2 at 3.49 Å) [NbS₆ trigonal prism]", "S1": "3 Nb at 2.45 Å", "S2": "3 Nb (1 at 2.50 and 2 at 2.51 Å) and 1 Y at 2.72 Å"}, "shortest_distances_of_other_pairs_Å": {"Y–Nb": 3.43}, "lowest_mixture_of_other_formulas": [{"formula": "YNb3S6", "space_group": "P6_3/mcm", "share_of_atoms": 0.769, "formation_energy_eV_per_atom": -1.641, "structure_is_by_analogy": true}, {"formula": "NbS2", "space_group": "R3m", "share_of_atoms": 0.231, "formation_energy_eV_per_atom": -1.213, "structure_is_from": "the Materials Project"}], "energy_above_that_mixture_meV_per_atom": -14}, "notes_on_the_results": {"notes": ["Through its 6 S, Y shares faces with 2 Nb, and corners with 12 Nb. Through its 6 S, Nb1 shares faces with 2 Y, and edges with 6 Nb. Through its 6 S, Nb2 shares edges with 6 Nb, and corners with 4 Y.", "The formation energy is relative to hcp Y (ferromagnetic in r²SCAN, unlike the real metal; the moments lower that metal by about 40 meV per Y atom), bcc Nb and orthorhombic S₈.", "The relaxed crystal is itself among the listed phases, one built by analogy with a form of TiNb₄S₈.", "The magnetic order is undecided, since the lowest states are too close to rank with confidence. DFT often gives a metal weak moments that the real one lacks, so this one's may not be real.", "Its Fermi level lies about 0.8 eV below a gap of about 0.5 eV, with 2 holes between them for every 26 atoms."]}, "run_times": {"relaxation_and_ground_state": ["The learned potential PET-MAD, first guess at the structure, which DFT may not use (26 atoms): 8 s on 4 vCPUs (Intel Xeon).", "r²SCAN single point, 2 runs (26 atoms): 16 s (81 k-points, light settings) and 25 s (32 k-points, spin-polarised) on 4 vCPUs (AMD EPYC).", "r²SCAN single point, 10 runs: from 10 s (26 atoms, 81 k-points, spin-polarised, light settings) to 85 s (52 atoms, 54 k-points, spin-polarised, light settings) on 16 vCPUs (AMD EPYC), summing to 4.7 min.", "r²SCAN relaxation, 2 runs (26 atoms, 108 k-points): 16 s (4 steps) and 30 s (spin-polarised, 5 steps) on 16 vCPUs (AMD EPYC).", "r²SCAN single point with band energies (26 atoms, 256 k-points, bands at 60 k-points, spin-polarised): 47 s on 16 vCPUs (AMD EPYC).", "Together these used 1.7 vCPU-hours."]}}